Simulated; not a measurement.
{"material": "amorphous As₇Se₉₃", "nominal_atomic_percent": {"As": 7.0, "Se": 93.0}, "how_its_cells_were_made": "A learned potential (a NEP) cooled 6 melts of about 101 atoms (starting temperature 1200 K) at 0.7 K/ps, under 0.3 GPa, and another, PET-MAD, annealed them. VASP, in r²SCAN+rVV10 without spin, then relaxed each glass's atoms and volume at 0 K. The melts were cooled under a load, which was chosen to bring six trial glasses near their measured densities. So fast a quench leaves more disorder than a real glass has, and the composition may really crystallise or unmix.", "cell": "Number 5 of 6. One cell's values scatter about the glass's.", "atoms_in_the_cell": {"As": 8, "Se": 95}, "structure": {"method": "A learned potential's quench, last relaxed in r²SCAN+rVV10 by our DFT code.", "cubic_cell_side_angstrom": 14.711, "positions_angstrom": {"As": [[9.88, 1.96, 12.52], [7.15, 1.97, 1.02], [4.64, 4.43, 0.23], [9.6, 9.09, 1.99], [2.11, 2.38, 10.52], [8.64, 6.6, 14.46], [9.52, 2.76, 7.09], [11.3, 8.88, 7.44]], "Se": [[12.65, 2.4, 1.02], [2.73, 12.64, 0.85], [12.72, 0.67, 6.39], [5.67, 6.7, 12.42], [11.19, 10.22, 12.68], [6.35, 1.9, 13.39], [2.21, 4.1, 14.08], [6.51, 11.81, 11.83], [3.63, 3.7, 3.92], [11.32, 9.87, 10.39], [7.88, 3.32, 12.32], [11.84, 4.29, 14.38], [7.05, 13.46, 0.43], [0.09, 5.28, 8.63], [12.69, 5.97, 9.33], [6.37, 6.88, 10.16], [7.62, 10.76, 6.18], [5.46, 12.18, 13.89], [10.81, 1.77, 2.23], [9.82, 6.16, 10.97], [5.19, 8.87, 13.1], [5.74, 7.15, 2.71], [1.38, 2.65, 6.83], [10.2, 12.66, 8.15], [13.45, 9.99, 6.96], [2.39, 1.19, 8.43], [1.38, 8.57, 4.55], [3.91, 6.41, 1.35], [2.06, 5.85, 12.56], [6.83, 4.11, 1.77], [6.8, 0.16, 4.39], [6.78, 5.38, 7.0], [3.5, 2.55, 1.77], [10.51, 8.97, 5.15], [3.34, 9.03, 11.53], [4.73, 4.25, 7.23], [2.47, 10.62, 2.01], [11.59, 6.51, 7.3], [1.92, 5.07, 3.22], [0.5, 14.16, 11.72], [0.61, 6.94, 14.12], [13.97, 13.64, 0.55], [4.27, 10.49, 3.52], [13.5, 4.38, 12.77], [1.17, 14.15, 1.78], [13.93, 0.44, 13.45], [13.56, 6.01, 3.28], [4.99, 0.77, 1.5], [13.18, 11.08, 3.78], [1.09, 8.2, 9.26], [10.65, 6.86, 13.04], [13.6, 13.91, 8.11], [11.69, 14.0, 9.41], [9.87, 13.36, 13.51], [14.02, 3.19, 7.72], [7.73, 1.26, 7.7], [10.84, 3.03, 10.59], [4.81, 0.89, 5.35], [8.04, 12.37, 2.26], [11.98, 13.12, 3.61], [4.72, 11.99, 7.59], [3.22, 14.17, 4.32], [8.46, 7.94, 10.19], [3.06, 8.38, 7.92], [9.36, 11.16, 9.75], [8.27, 8.54, 5.66], [8.04, 14.12, 6.29], [4.25, 3.48, 10.85], [13.6, 14.68, 4.38], [10.13, 11.57, 1.57], [14.54, 10.15, 9.04], [9.78, 6.31, 1.79], [1.83, 13.45, 6.04], [2.28, 11.04, 11.87], [13.29, 10.32, 1.56], [13.05, 2.64, 11.2], [9.01, 3.71, 4.93], [2.59, 11.34, 6.75], [8.32, 4.38, 8.47], [3.74, 5.08, 9.21], [11.16, 3.27, 4.12], [6.02, 13.75, 10.58], [9.14, 14.55, 11.6], [3.98, 13.14, 9.6], [14.23, 8.61, 12.93], [2.69, 7.17, 5.93], [2.63, 0.43, 11.88], [11.97, 12.42, 12.93], [7.01, 10.72, 8.42], [8.32, 9.0, 14.65], [13.95, 7.64, 4.93], [14.6, 4.1, 4.15], [11.81, 8.34, 1.5], [0.6, 10.59, 13.56], [5.91, 9.4, 2.18]]}}, "density": {"method": "The volume that VASP's r²SCAN+rVV10 gave after the learned potential's quench.", "known_error": "It was about 4% under the measured density in 32 chalcogenide glasses and films.", "g_per_cm3": 4.23}, "thermal_conductivity": {"method": "Calculated by the harmonic theory of Allen and Feldman, in r²SCAN+rVV10 without spin, by our plane-wave PAW DFT code. That relaxed the cell's atoms again at its volume, to 0.003 eV/Å, and found its force constants by perturbation theory, at 300 eV and Γ. They were interpolated to 4×4×4 wavevectors. The long-ranged forces of the Born charges are left out in this cell, where the filled and empty levels at that k-point, which may be a defect's, lie within 0.5 eV, and the levels there are smeared by 0.05 eV. A mode's diffusivity sums its couplings to the others by the heat flux, and we gave that sum's delta function a Gaussian's standard deviation of 0.33 meV, which is four spacings of the lower half of the modes. The modes have Bose–Einstein statistics, and the structure is frozen at every temperature. Anharmonicity, the long free paths of sound waves, any electrons' heat and a film's interfaces are left out.", "known_error": "It usually reads low, and it failed its check on changes. For about 35 chalcogenide glasses and films at room temperature, it gave a median of about 0.75 of the measured value, and 0.6 to 1.15 for eight in ten. Most bulk selenides read about 0.7, as did Ge₂Sb₂Te₅, the best-measured film, while one laboratory's films and two Te-rich glasses mostly read high. It followed the changes among bulk Ge–Ga–Se glasses, but among like tellurides it did worse than assuming none. Other temperatures are unchecked, and many such glasses soften or crystallise below 600 K.", "at_300_k_w_per_m_k": 0.133, "along_x_y_and_z_at_300_k_w_per_m_k": [0.139, 0.139, 0.12], "by_temperature_w_per_m_k": {"100 K": 0.123, "150 K": 0.129, "200 K": 0.131, "250 K": 0.132, "300 K": 0.133, "400 K": 0.133, "500 K": 0.134, "600 K": 0.134}}, "run_times": ["r²SCAN+rVV10 relaxation, perturbation theory and Allen–Feldman sums in our DFT code (103 atoms): 2,715 s on 16 vCPUs (AMD EPYC)."]}